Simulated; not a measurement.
{"formula": "Sr2In2Bi3", "space_group": "C2/m", "property": "electric field gradients and quadrupole couplings", "method": {"name": "r²SCAN+rVV10", "program": "dft", "known_error": "In our tests on 74 crystals, 83 quadrupole couplings of various elements lay typically 10% from the measured ones, and within 25% four times in five, though small ones can be far off."}, "notes": ["The gradients are for atoms at rest. Vzz is the tensor's principal value of largest size. A coupling is the size of eQVzz/h, for the isotope's tabulated quadrupole moment Q (Stone, IAEA, INDC(NDS)-0833, 2021, and for Bi arXiv:2503.19488). A site's number counts its element's sites in the structure's order. The gradients are calculated with harder PAW data than usual, which can change the gradients at elements other than Bi by about a tenth.", "Spin–orbit coupling is left out, which can move the gradients at and beside In and Bi. In our tests it moved some heavy elements' by next to nothing, and Bi's in Bi₂Se₃ by over half."], "caution": "Some of these results are doubtful; see the notes after them.", "values": {"sites": {"Sr1": {"Vzz_1e21_V_per_m2": 1.83, "asymmetry": 0.82, "isotope": "87Sr", "quadrupole_coupling_size_MHz": 13.5, "highest_NQR_line_MHz": 2.12}, "Sr2": {"Vzz_1e21_V_per_m2": 1.65, "asymmetry": 0.09, "isotope": "87Sr", "quadrupole_coupling_size_MHz": 12.1, "highest_NQR_line_MHz": 2.02}, "In1": {"Vzz_1e21_V_per_m2": -2.81, "asymmetry": 0.6, "isotope": "115In", "quadrupole_coupling_size_MHz": 52.5, "highest_NQR_line_MHz": 8.48}, "In2": {"Vzz_1e21_V_per_m2": 0.85, "asymmetry": 0.15, "isotope": "115In", "quadrupole_coupling_size_MHz": 15.8, "highest_NQR_line_MHz": 2.63}, "Bi1": {"Vzz_1e21_V_per_m2": -22.5, "asymmetry": 0.26, "Vzz_axis": "at 54° to its shortest bond (to In)", "isotope": "209Bi", "quadrupole_coupling_size_MHz": 230, "highest_NQR_line_MHz": 38.1}, "Bi2": {"Vzz_1e21_V_per_m2": 27.7, "asymmetry": 0.85, "Vzz_axis": "towards a neighbouring In", "isotope": "209Bi", "quadrupole_coupling_size_MHz": 282, "highest_NQR_line_MHz": 44.2}, "Bi3": {"Vzz_1e21_V_per_m2": 70.5, "asymmetry": 0.45, "Vzz_axis": "at 23° to its shortest bond (to In)", "isotope": "209Bi", "quadrupole_coupling_size_MHz": 719, "highest_NQR_line_MHz": 118}}}, "structure": {"cell": {"a": 17.102, "b": 4.787, "c": 14.507, "beta": 125.66}, "sites": [["Sr", "4i", 0.0919, 0, 0.3305], ["Sr", "4i", 0.1409, 0, 0.0486], ["In", "4i", 0.2463, 0, 0.6896], ["In", "4i", 0.4283, 0, 0.329], ["Bi", "4i", 0.1661, 0, 0.8276], ["Bi", "4i", 0.3468, 0, 0.4651], ["Bi", "4i", 0.4547, 0, 0.8621]], "relaxed_in": "r²SCAN+rVV10", "starting_structure": "a calculated one from the Alexandria database"}, "ground_state": {"method": "r²SCAN+rVV10", "program": "dft", "energy_above_hull_meV_per_atom": 51, "magnetic_order": "none"}, "notes_on_the_results": {"notes": ["By Löwdin's projections, Bi1's p orbital along the axis of Vzz holds 1.26 electrons, and the two across it 1.16 each on average; Bi2's p orbital along the axis of Vzz holds 1.09 electrons, and the two across it 1.20 each on average; Bi3's p orbital along the axis of Vzz holds 1.00 electrons, and the two across it 1.33 each on average. These counts move charge from anions to cations, so they compare only between sites with like neighbours, and to about 0.03 electron. In our tests such counts followed large changes of a gradient, but not always those of about 10%.", "At Sr1, Sr2, In1 and In2, a coarser mesh of k-points may change the gradient by up to a quarter, or by 0.04 × 10²¹ V/m² where it is small.", "Where the asymmetry is near 1, Vzz's sign and axis say little."]}, "run_times": {"this_property": ["r²SCAN+rVV10 single point with electric field gradients, 2 runs (14 atoms, 800 eV cutoff): 68 s (225 k-points) and 2.0 min (450 k-points) on 16 vCPUs (AMD EPYC).", "r²SCAN+rVV10 single point (14 atoms, 225 k-points): 38 s on 16 vCPUs (AMD EPYC).", "Together these used 60 vCPU-minutes."]}}